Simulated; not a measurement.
{"formula": "PbYb2Se4", "space_group": "Pnma", "property": "Bader charges", "method": {"name": "r²SCAN+rVV10, with Bader's analysis of the density", "program": "our DFT code", "known_error": "In our tests on over 100 crystals, our DFT code's and VASP's mean charges of an element differed by 0.01 e in the median, and by about 0.3 e at most, in perchlorates, where our DFT code's match a calculation with all the electrons."}, "notes": ["A Bader charge is not an oxidation state: in a salt it's usually smaller, and in an alloy it also counts how the atoms share the space.", "Our own script averages the atoms' charges, and gives any maximum of the density on a bond between two like atoms of a non-metal or metalloid to those atoms.", "Electrons between the atoms, as in an electride, count as an atom's unless the density has a maximum there.", "The values leave out spin–orbit coupling.", "The remaining notes are on the crystal's structure and ground state.", "r²SCAN binds trivalent Yb too weakly, by about 0.6 eV for each Yb atom beyond its usual error, and divalent YbCl₂ by 0.4, in our tests against measurement. It also puts Yb's filled 4f levels too high, which narrows the gap of a compound of divalent Yb or closes it.", "r²SCAN+rVV10 can give a metal moments that are too large, or that the real one lacks, and can choose the wrong order."], "caution": "The crystal's structure or ground state is in some doubt; see the notes after the results.", "values": {"mean_charges_e": {"Pb": 1.04, "Yb": 1.76, "Se": -1.14}, "mean_basin_volumes_Å3": {"Pb": 25.0, "Yb": 15.4, "Se": 32.9}}, "structure": {"cell": {"a": 12.278, "b": 4.078, "c": 14.964}, "sites": [["Pb", "4c", 0.2239, 0.25, 0.1663], ["Yb", "4c", 0.0638, 0.25, 0.3902], ["Yb", "4c", 0.0822, 0.25, 0.9014], ["Se", "4c", 0.0878, 0.25, 0.5765], ["Se", "4c", 0.3685, 0.25, 0.5271], ["Se", "4c", 0.2909, 0.25, 0.8249], ["Se", "4c", 0.4847, 0.25, 0.2868]], "relaxed_in": "r²SCAN+rVV10", "starting_structure": "a calculated one from the Materials Project"}, "ground_state": {"method": "r²SCAN+rVV10", "program": "our DFT code", "energy_above_hull_meV_per_atom": 70, "magnetic_order": "antiferromagnetic"}, "notes_on_the_results": {"notes": ["The remaining notes are on the crystal's structure and ground state.", "The crystal's relaxation moved far from the starting structure.", "Learned potentials relaxed some other structures of this formula and put them higher, and DFT didn't calculate them, so one may still be lower.", "In its magnetic order, a distortion strains the crystal by up to 0.7% and shifts atoms by up to 0.04 Å, which is averaged out in the structure that is given.", "With an open 4f shell on Yb, the crystal may really have a gap: in our tests r²SCAN left none in NaYbS₂, to which HSE06 gave 2.2 eV.", "Spin–orbit coupling takes the ground state's density of states at the Fermi level from 0.70 to 0.84 per eV per atom."]}, "run_times": {"this_property": ["Our DFT code, r²SCAN+rVV10 single point with Bader charges, with its SCF unconverged (56 atoms, 72 k-points, spin-polarised): 20 min on 32 vCPUs (Intel Xeon).", "Our DFT code, r²SCAN+rVV10 single point with Bader charges (56 atoms, 72 k-points, spin-polarised): 4.3 h on 32 vCPUs (Intel Xeon).", "Together these used 150 vCPU-hours."]}}